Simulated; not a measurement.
{"formula": "Na3Ca2TaO6", "space_group": "C2/m", "property": "refractive index and optical absorption", "method": {"name": "r²SCAN by independent particles, moved to HSE06's gap, without excitons, local fields, phonons or spin–orbit coupling", "program": "dft", "known_error": "In our tests on 54 crystals with direct gaps over 1.2 eV, it missed the refractive index measured below the gap by 3% on average, while Abbe numbers were about a quarter too high, and absorption near the edge was often only half the measured."}, "notes": ["The onsets share the error of HSE06's gap. In our tests on 35 oxides of early transition metals to which it gave over 4 eV, HSE06's gap was always wider than the measured one, mostly an edge of absorption, by 1.0 eV on average.", "Coordinates of k are in the reciprocal axes of the conventional cell.", "The remaining notes are on the crystal's structure and ground state.", "In a wide-gap oxide of Ti, V, Nb, Ta, Mo or W, the gap in r²SCAN is typically 0 to 15% below the measured edge of absorption, by our tests."], "structure": {"cell": {"a": 5.724, "b": 9.915, "c": 5.749, "beta": 109.67}, "sites": [["Na", "2a", 0, 0, 0], ["Na", "4g", 0, 0.3374, 0], ["Ca", "4h", 0, 0.1668, 0.5], ["Ta", "2d", 0, 0.5, 0.5], ["O", "4i", 0.2773, 0, 0.7057], ["O", "8j", 0.2161, 0.3541, 0.712]], "relaxed_in": "r²SCAN", "starting_structure": "a calculated one from the Alexandria database"}, "values": {"refractive_index_at_long_wavelengths": 1.81, "electronic_permittivity": 3.26, "refractive_index_at_589_nm": 1.84, "refractive_index_at_589_nm_by_polarisation": {"perpendicular to the ab plane": 1.8, "along b": 1.85, "along a": 1.86}, "birefringence_at_long_wavelengths": 0.052, "birefringence_at_589_nm": 0.055, "abbe_number": 39, "onset_of_direct_absorption_at_1_per_μm_eV": 6.23, "onset_above_band_gap_eV": 0.28, "onset_of_direct_absorption_at_10_per_μm_eV": 6.36, "direct_absorption_at_589_nm_per_μm": 0, "efficiency_of_an_ideal_solar_cell_0.5_μm_thick_by_direct_absorption_percent": 0.0}, "ground_state": {"method": "r²SCAN", "program": "dft", "energy_above_hull_meV_per_atom": 8, "magnetic_order": "none"}, "notes_on_the_results": {"notes": ["Every transition is moved up by 1.11 eV, which makes the least direct gap 6.04 eV, as in HSE06. The band gap in HSE06 is 5.95 eV, and without phonons nothing is absorbed between the two.", "The transition across r²SCAN's least direct gap, at the zone-boundary point k = (0, 1, 0), is forbidden or nearly so: its Kane energy 2|p|²/m is under 0.01 eV. The first transition at that point whose mean Kane energy is 1 eV or more lies 0.44 eV higher.", "Some polarisation reaches 1 per μm at 6.15 eV, and at 6.27 eV all of them do, a spread of 0.12 eV. The first polarisation lies nearly perpendicular to the ab plane and the last along b, 90° apart.", "Up to 13 eV, the mean ε₂, smoothed by 0.1 eV, has peaks of 7.4 at 6.9 eV, 2.8 at 8.4 eV and 3.9 at 11.8 eV.", "The remaining notes are on the crystal's structure and ground state.", "The crystal lies 8 meV per atom above another structure of this formula, a measured one (COD 2011430) in space group Fddd."]}, "run_times": {"this_property": ["HSE06 single point with band energies (12 atoms, 36 k-points, bands at 4 k-points): 26 s on 16 vCPUs (Intel Xeon).", "r²SCAN single point with independent-particle optics (12 atoms, 5×5×5 k-mesh, 98 bands, k·p interpolation between the k-points): 2.8 min on 4 vCPUs (Intel Xeon).", "r²SCAN single point with independent-particle optics (12 atoms, 5×5×5 k-mesh, 1 k-point for the optics, 38 empty bands): 37 s on 4 vCPUs (Intel Xeon).", "Together these used 21 vCPU-minutes."]}}